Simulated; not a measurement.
{"step": "Hf(CH3O)(MeCp)(CH3)* → Hf(CH3O)(CH3)* + (MeCp)*", "abbreviations": {"MeCp": "methylcyclopentadienyl, C6H7"}, "face": "HfSi(210)", "about": "Part of a network of reactions for the thermal atomic layer deposition of HfSi on itself. The slab was cut from the crystal at rev-vdW-DF2's lattice (a = 6.878, b = 3.778, c = 5.234 Å), and is 6.0 Å thick, with its lowest 42% of atoms held and Si outermost. In rev-vdW-DF2 it had the lowest surface energy of 39 endings of 9 low-index faces that aren't polar, each in its smallest cell, at chemical potentials midway between those of the film's equilibria with its two neighbouring solids. In rev-vdW-DF2's tests of this slab with Cl, CO and an adatom, a finer k-mesh than the energies' moved an energy of adsorption by up to 0.004 eV (0.2%), a wider cell (where the site was the same) by 0.009 eV (0.5%), and more held layers by 0.07 eV (4.1%), where the percentages are of those energies' mean size.", "method": "Plane-wave PAW DFT in our DFT code. rev-vdW-DF2 made the structures and vibrations, from starts that learned potentials proposed, and r²SCAN+rVV10, optB88-vdW and RPBE are single points on those structures. optB88-vdW is close kin to rev-vdW-DF2, so their agreement shows little, and RPBE has no dispersion, so it binds large fragments too weakly. A star marks what is adsorbed. Each fragment is alone in its cell on a clean face, where a film that grows is crowded and rough. Energies are electronic, with no zero-point energy unless they say so. The slab is Hf48Si48, with its lowest 40 atoms held, in a cell of 2.14 nm² by 25 Å, with a dipole correction. Its k-mesh is 2×2 shifted for structures and 2×2 shifted for energies, which are extrapolated from a Gaussian smearing of 0.2 eV. Each energy had a search for lower electronic states. rev-vdW-DF2's also tested for a magnet, and the other methods have spin only where it found one. Wavenumbers are with the slab held still, so by the reduced mass the stretch of a bond to one of its atoms is too low, by up to about half where that atom is much the lighter. Reactants and products are each at their lowest found, and apart, from runs that aren't among those timed here. Atoms count as bonded within 1.22 times the sum of their covalent radii plus 0.1 Å, and hollows of different stacking aren't told apart.", "search": "The learned potential PET-MAD began 32 scans, and refined the lowest, which it also tried at 24 other places. Another learned potential climbed from 32 copies of the lowest tops. DFT tried 4 of the lowest paths, and a lower one may exist. Moves between sites and conformers are taken to be faster than the step. One calculator jumped between all these structures, which is the likely cause of any warning on its trajectory's energy.", "known_errors": ["Against 15 barriers of small molecules on Ru, Rh, Ir and NiAl, derived from measurements (three are those of functionals that match molecular beams, one of them RPBE), the mean absolute error was 0.41 eV (46% of the mean size) in rev-vdW-DF2, 0.50 (55%) in r²SCAN+rVV10, 0.35 (39%) in optB88-vdW and 0.16 (18%) in RPBE. On average rev-vdW-DF2 put the 7 from the gas 0.56 eV (77%) too low, the 5 splittings on the surface 0.29 eV (31%) too low and the 3 recombinations 0.28 eV (22%) too high. In rev-vdW-DF2, 29 differences between them of over 0.2 eV (0.87 on average) were 58% off, and 86% had the right sign. So rev-vdW-DF2 missed our pass mark (0.2 eV and 25%, with differences under 50% off and 85% right in sign). RPBE met it. Trends between faces are barely tested. No measured case had a halogen, a precursor or a large ligand, or was on Mo or a silicide.", "In all 26 whole reactions that were checked against tabulated enthalpies (of metal halides, carbonyls and RuO₄), all four methods put the way from the gaseous precursor to the film too far uphill, by a mean 1.6 to 1.9 eV a molecule (47% to 57% of the mean size). Their spread doesn't show this error, and how it's shared among the steps is unknown.", "A random 162 steps were searched again on PET-MAD alone, about three times as hard and from another seed. In rev-vdW-DF2 its top was over 0.1 eV lower (about 14% of a typical barrier) in 24, and that much higher in 11. Only 10 of the lower ones were converged saddles that lead to the products, and those were at most 0.5 eV lower.", "As a test of the program alone, VASP made r²SCAN+rVV10 single points on the same structures for 1099 steps of smaller fragments without spin. Its barriers differed from our DFT code's by a mean 0.004 eV (0.6% of their mean size), and by at most 0.03."], "outcome": "The top is a saddle that was converged on DFT's forces, with a negative curvature along its mode. DFT relaxations from its two sides gave the structures before and after it. Those could stop at 0.05 eV/Å, so either may be a shelf and no true minimum.", "top_above_the_reactants_eV": {"rev-vdW-DF2": 1.85, "r²SCAN+rVV10": 2.13, "optB88-vdW": 1.83, "RPBE": 1.67, "range": "0.46 eV, 25% of their mean size (0.30 eV without RPBE)"}, "reaction_energy_eV": {"rev-vdW-DF2": 1.0, "r²SCAN+rVV10": 1.24, "optB88-vdW": 1.02, "RPBE": 0.99, "range": "0.25 eV, 24% of their mean size (0.24 eV without RPBE)", "signs": "agree"}, "rates": {"about": "By transition-state theory, at kT/h over the highest in free energy of the top and the two sides, with no tunnelling, diffusion or count of equivalent paths. Where two fragments meet, a constant is per site, and is to be multiplied by both coverages. The adsorbate's atoms vibrate harmonically on a rigid slab, with imaginary modes and those under 50 cm⁻¹ raised to that, which understates the entropy of what is loosely bound.", "°C": [200, 300, 400], "forward": {"rev-vdW-DF2_zero_point_change_to_the_top_eV": -0.03, "rev-vdW-DF2_prefactor_over_the_top_at_300_°C_per_s": "2.7e+13", "log10_rate_constant_per_s": {"rev-vdW-DF2": [-6.0, -2.6, -0.2], "r²SCAN+rVV10": [-9.0, -5.1, -2.3], "optB88-vdW": [-5.8, -2.4, 0.0], "RPBE": [-4.1, -1.0, 1.2], "range": [4.9, 4.1, 3.5], "range_without_RPBE": [3.2, 2.7, 2.3]}}, "backward": {"rev-vdW-DF2_zero_point_change_to_the_top_eV": -0.01, "rev-vdW-DF2_prefactor_over_the_top_at_300_°C_per_s": "9.9e+12", "log10_rate_constant_per_s": {"rev-vdW-DF2": [4.0, 5.6, 6.7], "r²SCAN+rVV10": [3.5, 5.2, 6.4], "optB88-vdW": [4.4, 5.9, 7.0], "RPBE": [5.9, 7.1, 8.0], "range": [2.4, 1.9, 1.6], "range_without_RPBE": [0.9, 0.7, 0.6]}}}, "in_rev-vdW-DF2": {"apart": {"Hf(CH3O)(MeCp)(CH3)*": "Hf to 3 Hf and 2 Si; H to 1 Hf; O to 1 Hf", "Hf(CH3O)(CH3)*": "Hf to 3 Hf and 2 Si; C to 1 Hf; O to 1 Hf", "(MeCp)*": "C to 1 Hf (×5)"}, "along_the_path": {"before": {"eV_against_the_top_on_the_structures_mesh": -0.4, "parting_Hf1–C11_Å": 2.52, "bonded": "Hf to 3 Hf and 2 Si; C to 1 Hf (×6); H to 1 Hf"}, "top": {"eV_against_the_top_on_the_structures_mesh": 0.0, "parting_Hf1–C11_Å": 3.59, "bonded": "Hf to 2 Hf and 3 Si; C to 1 Hf (×6); H to 1 Hf"}, "after": {"eV_against_the_top_on_the_structures_mesh": -0.02, "parting_Hf1–C11_Å": 4.05, "bonded": "Hf to 2 Hf and 2 Si; C to 1 Hf (×6); H to 1 Hf"}}, "at_the_top": {"bonds_to_the_slab_Å": {"Hf1–Hf(s)": [2.81, 3.17], "Hf1–Si(s)": [2.99, 3.0, 3.03], "C2–Hf(s)": [2.52], "H4–Hf(s)": [2.29], "C10–Hf(s)": [2.58], "C11–Hf(s)": [2.52], "C13–Hf(s)": [2.51], "C15–Hf(s)": [2.54], "C17–Hf(s)": [2.57]}, "own_bonds_Å": {"Hf1–C2": 2.31, "C6–C10": 1.5, "C10–C11": 1.42, "C11–C13": 1.43, "C13–C15": 1.42, "C10–C17": 1.43, "C15–C17": 1.42, "Hf1–O23": 1.91, "C19–O23": 1.41}, "bader_charge_e": -0.15, "bader_charges_e": {"Hf1": 1.65, "C2": -0.62, "C6": 0.03, "C10": -0.11, "C11": -0.17, "C13": -0.15, "C15": -0.14, "C17": -0.15, "C19": 0.53, "O23": -1.18}, "work_function_eV": {"clean": 4.4, "with_it": 3.93}, "d_band_centre_of_the_bonded_atoms_when_clean_eV": 1.4, "largest_move_of_a_slab_atom_Å": 0.67, "wavenumbers_cm-1": "17i 35 46 51 58 67 76 99 119 127 160 178 182 191 226 245 264 290 317 323 394 482 550 557 581 589 622 752 786 814 833 876 918 958 991 1007 1031 1056 1110 1134 1138 1202 1226 1230 1322 1334 1360 1378 1380 1390 1420 1424 1437 1438 1440 1468 2726 2877 2906 2914 2947 2962 2967 2982 3016 3039 3119 3136 3147", "structure_Å": "Hf1 0.00 0.00 1.62; C2 0.54 2.16 2.23; H3 1.48 2.09 2.80; H4 0.51 3.23 1.89; H5 -0.30 2.13 2.96; C6 4.46 1.26 2.93; H7 3.71 1.84 2.37; H8 5.44 1.71 2.72; H9 4.24 1.40 4.01; C10 4.44 -0.19 2.58; C11 3.30 -1.04 2.58; H12 2.29 -0.71 2.84; C13 3.72 -2.39 2.41; H14 3.08 -3.27 2.43; C15 5.13 -2.38 2.30; H16 5.76 -3.26 2.17; C17 5.57 -1.04 2.39; H18 6.61 -0.71 2.38; C19 -2.22 -1.55 3.44; H20 -3.07 -0.87 3.57; H21 -2.51 -2.35 2.74; H22 -1.96 -1.99 4.42; O23 -1.11 -0.83 2.94; Si(s) 1.83 0.22 -0.73; Hf(s) -0.78 -0.70 -0.99; Hf(s) 0.49 2.49 -0.28; Si(s) -2.09 1.48 0.06; Si(s) 1.50 -2.09 0.02; Hf(s) 4.19 -1.24 0.23"}}, "notes": ["Whatever has over nine atoms other than H is in a wider cell than the rest. Each energy is taken against its own cell's clean slab."], "run_times": ["a search for a fragment's poses with the learned potential PET-MAD (119 atoms): 1,293 s on 16 vCPUs (Intel Xeon).", "a search for a step's saddles with the learned potential PET-MAD (119 atoms): 2,056 s on 16 vCPUs (AMD EPYC).", "rev-vdW-DF2 search for a saddle and its ends in our DFT code, with the learned potential PET-MAD choosing the steps, 2 runs (119 atoms): 1,947 to 2,554 s each on 16 vCPUs (AMD EPYC).", "rev-vdW-DF2 relaxation of a slab in our DFT code (96 atoms): 89 s on 16 vCPUs (AMD EPYC).", "rev-vdW-DF2 single point on a slab in our DFT code, with a search for lower electronic states, 3 runs (96 to 119 atoms): 130 to 605 s each on 16 vCPUs (AMD EPYC, Intel Xeon).", "r²SCAN+rVV10 single point on a slab in our DFT code, with a search for lower electronic states, 2 runs (96 to 119 atoms): 247 to 327 s each on 16 vCPUs (AMD EPYC, Intel Xeon).", "optB88-vdW single point on a slab in our DFT code, with a search for lower electronic states, 2 runs (96 to 119 atoms): 137 to 138 s each on 16 vCPUs (AMD EPYC, Intel Xeon).", "RPBE single point on a slab in our DFT code, with a search for lower electronic states, 2 runs (96 to 119 atoms): 66 to 116 s each on 16 vCPUs (AMD EPYC, Intel Xeon).", "searches for saddles and their ends with a learned potential, and not DFT (119 atoms): 31 s on one shared H100.", "rev-vdW-DF2 force constants of an adsorbate by finite differences in our DFT code, 4 runs (119 atoms): 1,791 to 3,581 s each on 16 vCPUs (AMD EPYC, Intel Xeon)."]}